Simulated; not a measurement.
{"formula": "Ca2CoIr3Ga4", "space_group": "P-4m2", "property": "magnetic ground state among collinear orders", "method": {"name": "r²SCAN", "program": "dft", "known_error": "On metals of V to Ni other than oxides and halides in our tests, it told rightly whether a magnet has a net moment or is an antiferromagnet in 82 of 96, made strong magnets' net moments 14% too large on average, and gave moments to 13 of 22 that have no magnetic order. Its competing phases and elements may have used any of our builds. Put on one zero, their energies agreed within 0.13 meV per atom in nine of ten, but about one magnetic run in fifty ended in another state."}, "notes": ["The moments are spins alone, and a site's is that within a sphere whose radius is about 0.4 of its atom's shortest bond.", "The values with spin–orbit coupling rest on a further run, with no atom moved and the spins started along c. All the others leave it out.", "r²SCAN puts the magnetic metals Cr, Fe and Co too low in energy beside many of their compounds, so one that has been made can seem unstable, most of all where that element is among its competing phases.", "Plain r²SCAN's moments in the antiferromagnetic metals that we tested were about right where the measured ones are large, but 1 to 2 μB too high where those are about 2 μB or less. Plain r²SCAN also gives moments, small or large, to many metals that have no magnetic order."], "caution": "Some of these results are doubtful; see the notes after them.", "structure": {"cell": {"a": 4.217, "c": 10.097}, "sites": [["Ca", "2g", 0, 0.5, 0.2439], ["Co", "1a", 0, 0, 0], ["Ir", "1b", 0.5, 0.5, 0], ["Ir", "2g", 0, 0.5, 0.6333], ["Ga", "1c", 0.5, 0.5, 0.5], ["Ga", "1d", 0, 0, 0.5], ["Ga", "2g", 0, 0.5, 0.8773]], "relaxed_in": "r²SCAN", "starting_structure": "a calculated one from the Alexandria database"}, "values": {"magnetic_order": "antiferromagnetic", "kind_of_order_is_decided_in_this_method": true, "net_moment_μB_per_formula_unit": 0.0, "site_moments_μB": {"Co": [1.47, -1.47]}, "with_spin_orbit": {"sizes_of_spin_moments_μB": {"Co": 1.48}}, "without_it_on_the_same_k_points": {"sizes_of_spin_moments_μB": {"Co": 1.48}}, "list_of_orders": [{"order": "the ground state's order (spins opposed in half of the Co–Co pairs at 4.19 Å and none at 10.12 Å)", "energy_meV_per_magnetic_atom": -76}, {"order": "spins opposed in half of the Co–Co pairs at 4.19 Å and half at 10.12 Å", "energy_meV_per_magnetic_atom": -73}, {"order": "spins opposed in half of the Co–Co pairs at 4.19 Å and all at 10.12 Å", "energy_meV_per_magnetic_atom": -61}, {"order": "spins opposed in all of the Co–Co pairs at 4.19 Å and all at 10.12 Å (0.4 μB on Co)", "energy_meV_per_magnetic_atom": -11.5}, {"order": "parallel spins (0.4 μB on Co)", "energy_meV_per_magnetic_atom": 0}]}, "ground_state": {"method": "r²SCAN", "program": "dft", "energy_above_hull_meV_per_atom": 65}, "notes_on_the_results": {"notes": ["By their coarse meshes of k-points, the list's energies can be several meV off.", "Spins are opposed in half of the Co–Co pairs at 4.22 Å and in all at 5.96 Å. The spins form alternating (100) layers, 4.2 Å apart.", "This is the lowest state found from nine collinear starts. The list's distances and energies, per Co, are from rougher runs with fewer k-points, on the structure to which parallel spins first relaxed. With the two compared states relaxed and with the full k-points, this state lies 76 meV per Co below parallel spins. The list leaves out further states, from −0.1 up.", "Parallel spins gain 15.2 meV per Co when they are relaxed from the opposed order's symmetrised structure and larger moments. That shifts atoms by up to 0.05 Å, and the gain includes any tilts or other moves that come with it. The comparison of the orders is with that state."]}}